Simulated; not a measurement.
{"formula": "C8H9N3", "space_group": "P2_1/c", "property": "relaxed structure and formation energy", "method": {"name": "r²SCAN+rVV10", "program": "dft", "known_error": "On molecular and organic crystals with hydrogen in our tests, none with a Hubbard U, it put 14 formation energies 0.1 eV per atom below their measured enthalpies, and made volumes 5% too small, on average. Its competing phases and elements may have used any of our builds. Put on one zero, their energies agreed within 0.13 meV per atom in nine of ten, but about one magnetic run in fifty ended in another state."}, "notes": ["The hull is built from a list of measured and predicted phases of these elements, in the same method. Most of those were relaxed by a learned potential and then loosely by DFT, which in a few left the potential's cell as it was.", "The formation energy leaves out zero-point energy, which matters with so much hydrogen, and in our tests those of compounds rich in N–H bonds lay 0.06 to 0.19 eV per atom below their measured enthalpies.", "The cohesive energy is relative to free atoms, and not to free molecules.", "An organic compound can lie far above the hull and still keep, since its bonds change only over high barriers.", "The groups are judged by their atoms' distances, and leave out bonds to metals.", "A label such as C1 counts that element's sites, in the structure's order.", "The formation energy is relative to graphite, H₂ molecules and N₂ molecules.", "Our list of phases has no other structure of this formula, so none was compared.", "In a crystal of molecules, the gap in r²SCAN+rVV10 was typically 35 to 45% narrower than by G₀W₀ in our tests."], "structure": {"cell": {"a": 5.614, "b": 8.12, "c": 15.828, "beta": 103.38}, "sites": [["C", "4e", 0.0185, 0.1655, 0.4309], ["C", "4e", 0.1015, 0.5074, 0.8209], ["C", "4e", 0.1324, 0.5268, 0.233], ["C", "4e", 0.1745, 0.6582, 0.5038], ["C", "4e", 0.1796, 0.0605, 0.4027], ["C", "4e", 0.2142, 0.7038, 0.1216], ["C", "4e", 0.2437, 0.2401, 0.0799], ["C", "4e", 0.2915, 0.6343, 0.2043], ["H", "4e", 0.0926, 0.1443, 0.8212], ["H", "4e", 0.2206, 0.5913, 0.7966], ["H", "4e", 0.2036, 0.5784, 0.4522], ["H", "4e", 0.1944, 0.1642, 0.1301], ["H", "4e", 0.2856, 0.1353, 0.6049], ["H", "4e", 0.3604, 0.0341, 0.4421], ["H", "4e", 0.374, 0.0663, 0.8422], ["H", "4e", 0.4036, 0.1873, 0.0618], ["H", "4e", 0.4713, 0.6621, 0.2444], ["N", "4e", 0.0375, 0.2436, 0.0058], ["N", "4e", 0.1939, 0.0441, 0.8148], ["N", "4e", 0.3309, 0.6845, 0.5789]], "relaxed_in": "r²SCAN+rVV10", "before_relaxation": {"source": "a measured one from the Crystallography Open Database", "space_group": "P2_1/c", "cell": {"a": 5.913, "b": 8.822, "c": 14.979, "beta": 102.74}, "sites": [["C", "4e", 0.0186, 0.1623, 0.4281], ["C", "4e", 0.083, 0.5085, 0.8152], ["C", "4e", 0.1437, 0.5159, 0.2366], ["C", "4e", 0.1547, 0.6708, 0.5034], ["C", "4e", 0.1669, 0.0627, 0.3971], ["C", "4e", 0.2055, 0.6898, 0.1222], ["C", "4e", 0.2534, 0.231, 0.077], ["C", "4e", 0.2879, 0.6158, 0.2048], ["H", "4e", 0.1226, 0.1214, 0.8381], ["H", "4e", 0.1791, 0.5754, 0.793], ["H", "4e", 0.1801, 0.6013, 0.4599], ["H", "4e", 0.2212, 0.1652, 0.1237], ["H", "4e", 0.2989, 0.1711, 0.6027], ["H", "4e", 0.3168, 0.0452, 0.4306], ["H", "4e", 0.3523, 0.0447, 0.8525], ["H", "4e", 0.3768, 0.1888, 0.0525], ["H", "4e", 0.4378, 0.6333, 0.2382], ["N", "4e", 0.0473, 0.2461, 0.0043], ["N", "4e", 0.2153, 0.0597, 0.8196], ["N", "4e", 0.3125, 0.7035, 0.5773]]}}, "values": {"formation_energy_eV_per_atom": -0.062, "energy_above_hull_meV_per_atom": 157, "cohesive_energy_eV_per_atom": 4.92, "band_gap_eV": 3.03, "gap_is_direct": false, "least_direct_gap_eV": 3.05, "density_g_per_cm3": 1.39, "volume_Å3_per_atom": 8.77, "magnetic_order": "none", "covalent_groups_of_non_metals_per_formula_unit": {"C8H9N3": 1}, "dimensions_of_bonding": 0, "is_polar": false, "nearest_neighbours_Å": {"H–N": 1.01, "C–H": 1.08, "C–N": 1.32}, "neighbours": {"C1, C3 and C6": "1 N at 1.38 to 1.39 Å and 2 C at 1.39 to 1.42 Å", "C2, C5 and C8": "1 H at 1.08 to 1.09 Å and 2 C at 1.38 to 1.42 Å (C–C–C 117 to 122°)", "C4": "1 H at 1.08 Å and 2 N at 1.32 and 1.36 Å (N–C–N 114°)", "C7": "3 H at 1.09 Å and 1 N at 1.45 Å", "H1": "1 N at 1.01 Å", "H2, H3, H4, H5, H6, H8 and H9": "1 C at 1.08 to 1.09 Å", "H7": "1 N at 1.02 Å, facing 1 N at 2.07 Å (N–H···N 156°)", "N1": "3 C (1 at 1.36, 1 at 1.38 and 1 at 1.45 Å)", "N2": "2 H at 1.01 and 1.02 Å (110° apart) and 1 C at 1.39 Å", "N3": "2 C at 1.32 and 1.38 Å (105° apart)"}, "lowest_mixture_of_other_formulas": [{"formula": "NH3", "space_group": "P2_13", "share_of_atoms": 0.6, "formation_energy_eV_per_atom": -0.365, "structure_is_from": "the Materials Project"}, {"formula": "C", "share_of_atoms": 0.4}], "energy_above_that_mixture_meV_per_atom": 157}, "measured": ["Measured at an unlisted temperature: a = 5.913 Å, b = 8.822 Å, c = 14.979 Å and β = 102.74° (Lokaj et al., Acta Crystallographica E, 2009; COD 2222669). The relaxed volume is 7.9% smaller. In the measured cell, the relaxed fractional coordinates put every atom but H within 0.20 Å of its measured place, and every H within 0.35 Å. A measured place of H is often rough, above all where it was found with X-rays, which hardly see H and put it too near the atom that it is bonded to."], "notes_on_the_results": {"notes": ["DFT reaches this structure both by itself and after a learned potential has taken the relaxation's first steps. No distortion of lower symmetry was looked for, except any that an order of spins or orbitals brings, so the crystal may be unstable against one.", "Its volume ends 8% smaller and its cell's b ends 8% shorter than in the measured structure from which it began. The calculation leaves out thermal and zero-point expansion.", "The strongest bonds, judged by their lengths, form separate C₈H₉N₃ groups, and the shortest contact between those is H–N at 2.07 Å. Between atoms other than H it is N–N at 3.03 Å.", "No moments survive from a start with parallel spins.", "The band gap is indirect, from a point near k = (0.17, 0.02, −0.54) to the zone-boundary point k = (0, 0.5, 0.5). The least direct gap lies at the zone-boundary point k = (0, 0.5, 0). Here k is in the reciprocal axes of the conventional cell."]}, "run_times": {"relaxation_and_ground_state": ["The learned potential PET-MAD, first guess at the structure, which DFT may not use (80 atoms): 45 s on 4 vCPUs (AMD EPYC).", "r²SCAN+rVV10 single point, 2 runs (80 atoms, 16 k-points, spin-polarised): 19 to 25 s each on 16 vCPUs (Intel Xeon).", "r²SCAN+rVV10 relaxation, 5 runs (80 atoms): from 16 s (60 k-points, 2 steps) to 31 s (12 k-points, 11 steps) on 16 vCPUs, summing to 1.9 min.", "r²SCAN+rVV10 single point with band energies, 3 runs (80 atoms, 16 k-points): from 18 s (bands at 15 k-points) to 60 s (bands at 68 k-points) on 16 vCPUs (Intel Xeon), summing to 1.8 min.", "Together these used 74 vCPU-minutes."]}}